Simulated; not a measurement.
{"formula": "Tl3Ca2SbO6", "space_group": "C2/m", "property": "band gap", "method": {"name": "HSE06, without phonons or spin–orbit coupling, but for the values that name the coupling", "program": "dft", "known_error": "In our tests on 150 semiconductors to which it gave 1 to 4 eV, HSE06 missed the measured gap by 0.3 eV on average, and was up to about 1 eV too narrow in ionic ones."}, "notes": ["HSE06's band edges were sought on its k-mesh, at points where the ground state's bands lie at or near their edges, and where its own levels pointed to a narrower gap. So a place that symmetry doesn't fix is usually taken from those bands, and is only rough.", "The change that spin–orbit coupling makes to the gap is from HSE06 made self-consistent with it.", "In our tests on 16 gaps under 4 eV, HSE06 with the coupling was 0.2 eV narrower than measured on average, and it can be 1 eV narrower in an ionic crystal.", "Coordinates of k are in the reciprocal axes of the conventional cell."], "structure": {"cell": {"a": 5.921, "b": 10.241, "c": 6.625, "beta": 106.06}, "sites": [["Tl", "2a", 0, 0, 0], ["Tl", "4g", 0, 0.3327, 0], ["Ca", "4h", 0, 0.1674, 0.5], ["Sb", "2d", 0, 0.5, 0.5], ["O", "4i", 0.2743, 0, 0.6873], ["O", "8j", 0.2001, 0.3577, 0.6666]], "relaxed_in": "r²SCAN", "starting_structure": "a calculated one from the Alexandria database"}, "values": {"band_gap_eV": 1.81, "gap_type": "indirect", "valence_top_at": "near k = (0, 0.48, 0.5)", "conduction_bottom_at": "zone-boundary point k = (0, 1, 0)", "least_direct_gap_eV": 2.28, "least_direct_gap_at": "near k = (0, 0.8, 0)", "band_gap_with_spin_orbit_eV": 1.68, "least_direct_gap_with_spin_orbit_eV": 2.15}, "ground_state": {"method": "r²SCAN", "program": "dft", "energy_above_hull_meV_per_atom": 55, "band_gap_eV": 1.37, "band_gap_with_spin_orbit_eV": 1.24, "magnetic_order": "none"}, "run_times": {"this_property": ["HSE06 single point with band energies, 2 runs (12 atoms): 15 s (3×3×3 k-mesh, bands at 3 k-points) and 42 s (100 k-points, bands at 9 k-points) on 16 vCPUs (Intel Xeon).", "HSE06+SOC single point with band energies (12 atoms, 3×3×3 k-mesh, bands at 3 k-points): 2.5 min on 16 vCPUs (Intel Xeon).", "Together these used 55 vCPU-minutes."]}}